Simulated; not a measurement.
{"formula": "La2Ir3AgSn4", "space_group": "P-4m2", "property": "band gap", "method": {"name": "HSE06, without phonons or spin–orbit coupling", "program": "dft", "known_error": "In our tests HSE06 closed several narrow gaps, of up to 0.3 eV, and an optical one of 0.75 eV. A zero can also be false where the real crystal has a lower symmetry."}, "structure": {"cell": {"a": 4.561, "c": 10.844}, "sites": [["La", "2g", 0, 0.5, 0.2556], ["Ir", "1a", 0, 0, 0], ["Ir", "2g", 0, 0.5, 0.6278], ["Ag", "1b", 0.5, 0.5, 0], ["Sn", "1c", 0.5, 0.5, 0.5], ["Sn", "1d", 0, 0, 0.5], ["Sn", "2g", 0, 0.5, 0.866]], "relaxed_in": "r²SCAN", "starting_structure": "a calculated one from the Alexandria database"}, "values": {"band_gap_eV": 0.0, "band_gap_with_spin_orbit_eV": null}, "ground_state": {"method": "r²SCAN", "program": "dft", "energy_above_hull_meV_per_atom": 40, "band_gap_eV": 0.0, "band_gap_with_spin_orbit_eV": 0.0, "magnetic_order": "none"}, "notes_on_the_results": {"notes": ["HSE06 with spin–orbit coupling wasn't run, since so plain a metal would have no gap with it either."]}, "run_times": {"this_property": ["HSE06 single point with band energies (10 atoms, 72 k-points, bands at 3 k-points): 34 s on 16 vCPUs (AMD EPYC)."]}}